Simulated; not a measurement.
{"material": "amorphous SiO₂/largely crystalline HfO₂ with an oxide layer of In, at 3.6×10¹⁴ cations/cm²", "family": "thinner and thicker dipole layers between amorphous silica and largely crystalline hafnia", "design": {"dopant": "In", "codopant": null, "share": 50, "cations": 4}, "added_cations_1e14_per_cm2": {"In": 3.63}, "method": "Learned potentials made this structure. NEP89 quenched the two films, and PET-MAD relaxed them, and then, with every mass set to 25 u, melted the middle of the stack at 5000 K, held it at 3200 K for 4.5 ps, cooled it to 1400 K in 9 ps and then to 100 K, and relaxed it. r²SCAN at 500 eV (PAW, Γ point, dipole correction) then relaxed it for up to 12 steps, towards 0.12 eV/Å. Atoms tagged 0 stayed where the potentials put them, and those tagged 2 moved as one body. The undoped stacks' and crystalline oxides' values were calculated beforehand in the DFT code, with the same PAW files. A threshold shift is the vacuum step of a blank, which is the same stack with a layer of HfO₂, less this stack's. The blank's layer has as many cations as this one. What HSE06 adds to the blank is taken from a blank with eight. No cell was tested for whether bonds still join the silica to the hafnia.", "check_against_measurements": "At this dose the method failed its check. With La, Al and Y, mean shifts from the blank were 0.165 V off, where predicting no shift gives 0.166, though the three came out in the measured order. From the stack with no layer, which wasn't the check's zero, they were 0.05 V off. The measured values were interpolated or scaled from other doses, and the other elements and quantities are unchecked at this one. No measured shift was compared for In.", "limits": "There is no silicon channel, gate metal or fixed charge, and the layer was put at the interface by hand. The potentials have no explicit long-range electrostatics. PET-MAD's energies favour large dipoles more than r²SCAN's do, so it probably exaggerates differences between layers. The slab's free faces can set its gap. The melt's height is fixed by an assumed volume for each oxide, which the added thickness mostly repeats.", "note": "This is one small glass. Its step scatters from glass to glass by 0.6 to 1.2 V, depending on the layer, so only the mean of many is a prediction. A state's shares are as the DFT code divides it among the atoms, and another division would give other shares.", "zero_of_the_shifts": "The blank only adds HfO₂ to HfO₂, which should shift nothing, yet its vacuum step lies 0.21 ± 0.05 V from that of the stack with no layer, for an unknown cause. So the zero of these shifts is unsure by about that much, and those from the blank were mostly more negative than the measured ones. This layer's mean shift is negative from the blank and positive from the stack with no layer, so the calculation doesn't show which way it moves a threshold.", "threshold_shift_of_all_cells_V": {"mean": -0.152, "standard_error": 0.062, "cells": 127, "mean_from_the_stack_with_no_layer": 0.06}, "r2SCAN": {"vacuum_step_hafnia_less_silica_eV": -1.397, "slab_gap_eV": 3.564, "highest_filled_state_shares": {"O": 0.94, "Si": 0.01, "Hf": 0.03, "In": 0.01}, "lowest_empty_state_shares": {"O": 0.56, "Si": 0.03, "Hf": 0.06, "In": 0.35}, "threshold_shift_V": -0.485, "largest_force_left_eV_per_angstrom": 0.109, "dopants": {"In": {"effective_coordination_number": 4.87, "oxygen_bond_angstrom": 2.135, "share_of_its_oxygens_on_Si": 0.38, "share_of_its_oxygens_on_Hf": 0.75}}, "Si_O_Si_bridges": 42, "oxygens_on_one_Si": 12, "O_O_bonds": 0}, "structure_from_the_learned_potentials": {"cell_angstrom": [10.5, 10.5, 28.0], "elements": "O O Si O O O O Si O O O Si O O O Si O Si Si O O O O O O O Si O Si Si O O O Si O O Si O Si O Si O O O O Si O O Si O Si O O O O Si O O Si O O Si Si O O Si Si O Si Si O O O Hf O Hf O Hf Hf Hf Hf Hf O O O O O Hf O O O O O O O Hf O Hf O Hf O Hf O O Hf O Hf O Hf O O O Hf O O O O Hf O O O O O Hf O Hf Hf O O O Hf O Hf O O O O Hf O Hf O O O O O In O In O O In O O In", "tags": "0111011001111001111101001101100101010000011001100000110001111011000011011112221212222212111212112221222111221211112221221212112112111111222221211111111111", "positions_angstrom": [[8.967, 6.445, 8.379], [1.06, 6.782, 14.638], [7.215, 7.19, 13.248], [4.847, 6.627, 10.104], [9.405, 0.626, 8.265], [8.093, 5.914, 12.688], [9.441, 5.13, 10.582], [9.169, 3.607, 6.51], [5.308, 5.463, 5.552], [4.914, 4.729, 12.094], [8.648, 1.19, 13.498], [8.053, 5.783, 11.083], [3.275, 6.697, 12.453], [7.286, 8.563, 8.143], [1.901, 3.538, 7.792], [1.612, 0.22, 15.478], [8.509, 0.181, 10.774], [1.979, 4.304, 9.221], [9.616, 10.371, 9.658], [2.849, 9.477, 9.905], [4.008, 9.13, 7.632], [3.57, 4.662, 9.326], [6.119, 5.39, 7.984], [0.86, 5.498, 9.052], [5.832, 0.1, 11.579], [7.024, 3.074, 12.668], [3.455, 10.267, 8.627], [6.953, 4.73, 10.585], [1.545, 9.469, 10.867], [6.698, 5.622, 6.432], [3.082, 10.198, 5.47], [1.969, 9.962, 12.352], [2.336, 0.606, 7.804], [8.423, 2.834, 13.454], [7.866, 4.524, 6.085], [1.352, 3.505, 10.548], [9.377, 0.523, 6.638], [7.292, 7.122, 6.076], [1.704, 3.716, 6.19], [3.676, 7.601, 5.336], [1.979, 0.696, 6.209], [0.827, 8.047, 11.056], [3.937, 7.144, 18.924], [3.804, 6.419, 7.516], [4.608, 0.813, 9.15], [2.477, 0.93, 12.8], [5.575, 2.587, 10.597], [8.884, 2.026, 6.186], [8.414, 7.812, 9.054], [9.402, 3.874, 8.095], [4.685, 5.792, 8.707], [0.396, 0.261, 6.061], [0.577, 0.135, 10.277], [7.565, 9.69, 15.023], [2.661, 4.949, 5.627], [9.754, 5.168, 9.0], [0.123, 4.007, 5.828], [1.334, 4.759, 12.878], [6.084, 3.763, 11.542], [5.806, 7.201, 12.452], [7.787, 7.245, 10.43], [7.172, 8.71, 6.509], [0.77, 3.443, 12.102], [3.632, 1.361, 11.765], [8.358, 9.813, 6.14], [4.127, 9.036, 6.015], [3.829, 6.07, 5.933], [2.122, 2.226, 5.633], [4.647, 6.325, 11.733], [4.903, 1.138, 10.755], [5.762, 9.239, 5.843], [9.628, 8.808, 9.243], [0.287, 1.605, 18.662], [7.527, 3.335, 16.946], [9.331, 4.213, 17.154], [3.973, 9.505, 21.129], [0.471, 5.624, 22.609], [2.22, 1.668, 22.232], [3.981, 8.432, 17.41], [7.468, 4.261, 21.139], [5.775, 5.908, 18.468], [2.221, 6.92, 22.237], [9.211, 5.671, 20.657], [7.473, 8.068, 22.664], [9.209, 0.42, 20.646], [0.471, 8.066, 22.66], [0.383, 6.998, 18.306], [0.47, 4.258, 21.134], [0.568, 9.653, 19.045], [0.551, 1.433, 15.887], [9.341, 9.329, 17.031], [5.724, 8.39, 20.848], [3.754, 3.774, 15.119], [2.22, 5.67, 20.654], [7.005, 7.049, 14.806], [7.345, 8.147, 16.385], [7.468, 2.816, 22.661], [7.47, 9.507, 21.129], [9.217, 3.144, 20.845], [9.188, 5.832, 18.392], [9.22, 8.39, 20.845], [0.47, 9.506, 21.13], [7.465, 0.374, 22.603], [0.568, 4.579, 19.066], [7.568, 10.308, 12.442], [3.958, 9.995, 18.937], [9.216, 1.67, 22.231], [5.719, 3.144, 20.848], [2.041, 0.53, 18.605], [5.722, 5.672, 20.655], [2.412, 10.075, 16.779], [5.667, 2.137, 17.488], [9.322, 0.165, 18.557], [8.15, 3.187, 15.008], [3.972, 0.371, 22.602], [2.222, 3.141, 20.842], [0.471, 2.814, 22.654], [0.344, 7.853, 16.345], [5.718, 0.421, 20.644], [3.971, 8.065, 22.659], [8.288, 1.437, 17.303], [2.221, 8.391, 20.845], [7.492, 7.024, 18.387], [5.722, 6.92, 22.242], [0.561, 9.545, 15.043], [4.109, 3.486, 17.022], [5.719, 1.666, 22.232], [2.75, 2.167, 17.743], [3.974, 4.575, 18.82], [0.463, 0.373, 22.602], [5.819, 0.404, 18.447], [5.899, 4.593, 16.882], [2.161, 5.967, 18.515], [8.055, 8.484, 12.758], [2.049, 4.686, 16.864], [7.465, 9.938, 19.054], [7.468, 5.624, 22.619], [9.22, 6.921, 22.241], [3.968, 2.813, 22.661], [3.971, 4.257, 21.136], [2.218, 0.418, 20.649], [9.137, 6.857, 16.443], [3.971, 5.623, 22.611], [2.366, 7.361, 16.859], [2.737, 0.691, 14.402], [9.135, 0.398, 15.454], [7.443, 4.442, 18.932], [0.66, 3.174, 17.403], [5.428, 7.188, 16.864], [1.358, 2.087, 12.754], [2.366, 5.145, 14.741], [5.686, 9.618, 17.005], [9.682, 3.375, 12.564], [1.244, 6.885, 12.585]]}, "structure_after_r2SCAN": {"cell_angstrom": [10.5, 10.5, 28.0], "elements": "O O Si O O O O Si O O O Si O O O Si O Si Si O O O O O O O Si O Si Si O O O Si O O Si O Si O Si O O O O Si O O Si O Si O O O O Si O O Si O O Si Si O O Si Si O Si Si O O O Hf O Hf O Hf Hf Hf Hf Hf O O O O O Hf O O O O O O O Hf O Hf O Hf O Hf O O Hf O Hf O Hf O O O Hf O O O O Hf O O O O O Hf O Hf Hf O O O Hf O Hf O O O O Hf O Hf O O O O O In O In O O In O O In", "tags": "0111011001111001111101001101100101010000011001100000110001111011000011011112221212222212111212112221222111221211112221221212112112111111222221211111111111", "positions_angstrom": [[8.967, 6.445, 8.379], [1.399, 7.026, 14.584], [7.337, 7.314, 13.188], [4.847, 6.633, 10.117], [9.405, 0.626, 8.265], [8.202, 6.014, 12.666], [9.487, 5.204, 10.58], [9.169, 3.607, 6.51], [5.308, 5.463, 5.552], [4.964, 4.701, 12.036], [8.882, 1.454, 13.447], [8.098, 5.836, 11.071], [3.379, 6.666, 12.552], [7.286, 8.563, 8.143], [1.901, 3.538, 7.792], [2.039, 0.623, 15.371], [8.59, 0.33, 10.831], [1.998, 4.326, 9.201], [9.627, 10.413, 9.685], [2.876, 9.461, 9.897], [4.008, 9.13, 7.632], [3.589, 4.668, 9.31], [6.119, 5.39, 7.984], [0.86, 5.498, 9.052], [5.911, 0.235, 11.654], [7.127, 3.139, 12.622], [3.455, 10.267, 8.627], [7.017, 4.779, 10.562], [1.594, 9.546, 10.873], [6.698, 5.622, 6.432], [3.082, 10.198, 5.47], [2.091, 10.092, 12.315], [2.336, 0.606, 7.804], [8.572, 3.064, 13.365], [7.866, 4.524, 6.085], [1.433, 3.559, 10.547], [9.377, 0.523, 6.638], [7.292, 7.122, 6.076], [1.704, 3.716, 6.19], [3.676, 7.601, 5.336], [1.979, 0.696, 6.209], [0.864, 8.134, 11.094], [4.406, 7.669, 18.793], [3.804, 6.419, 7.516], [4.608, 0.813, 9.15], [2.611, 1.08, 12.671], [5.732, 2.61, 10.492], [8.884, 2.026, 6.186], [8.414, 7.812, 9.054], [9.402, 3.874, 8.095], [4.685, 5.792, 8.707], [0.396, 0.261, 6.061], [0.619, 0.171, 10.243], [7.996, 9.977, 14.777], [2.661, 4.949, 5.627], [9.754, 5.168, 9.0], [0.123, 4.007, 5.828], [1.491, 4.831, 12.907], [6.168, 3.774, 11.481], [5.87, 7.157, 12.516], [7.746, 7.257, 10.403], [7.172, 8.71, 6.509], [0.892, 3.548, 12.098], [3.677, 1.533, 11.576], [8.358, 9.813, 6.14], [4.127, 9.036, 6.015], [3.829, 6.07, 5.933], [2.122, 2.226, 5.633], [4.737, 6.308, 11.738], [5.007, 1.192, 10.703], [5.762, 9.239, 5.843], [9.593, 8.833, 9.321], [0.771, 2.102, 18.486], [7.968, 3.782, 16.828], [9.798, 4.639, 16.992], [4.489, 10.048, 20.973], [0.988, 6.166, 22.453], [2.736, 2.211, 22.076], [4.447, 8.936, 17.274], [7.985, 4.804, 20.983], [6.243, 6.405, 18.339], [2.738, 7.463, 22.081], [9.727, 6.214, 20.501], [7.989, 8.611, 22.507], [9.725, 0.963, 20.49], [0.987, 8.609, 22.503], [0.852, 7.456, 18.127], [0.987, 4.8, 20.978], [1.075, 10.154, 18.874], [0.993, 1.841, 15.758], [9.764, 9.769, 16.874], [6.24, 8.933, 20.692], [4.278, 4.142, 14.966], [2.736, 6.213, 20.497], [7.331, 7.312, 14.759], [7.775, 8.518, 16.233], [7.984, 3.358, 22.505], [7.986, 10.05, 20.973], [9.734, 3.687, 20.689], [9.658, 6.288, 18.226], [9.736, 8.933, 20.689], [0.986, 10.048, 20.974], [7.981, 0.916, 22.447], [1.075, 5.071, 18.893], [7.676, 10.49, 12.54], [4.474, 10.511, 18.781], [9.733, 2.213, 22.075], [6.235, 3.687, 20.691], [2.54, 1.041, 18.46], [6.238, 6.215, 20.499], [2.907, 10.564, 16.652], [6.14, 2.62, 17.374], [9.825, 0.641, 18.396], [8.384, 3.566, 14.879], [4.488, 0.914, 22.446], [2.738, 3.684, 20.686], [0.987, 3.357, 22.498], [0.801, 8.236, 16.179], [6.234, 0.964, 20.487], [4.487, 8.608, 22.503], [8.709, 1.858, 17.147], [2.737, 8.934, 20.689], [7.967, 7.506, 18.243], [6.238, 7.462, 22.086], [1.004, 9.933, 14.952], [4.602, 3.968, 16.878], [6.235, 2.209, 22.076], [3.225, 2.677, 17.604], [4.459, 5.091, 18.68], [0.979, 0.916, 22.446], [6.346, 0.872, 18.28], [6.376, 5.08, 16.767], [2.664, 6.458, 18.346], [8.049, 8.616, 12.566], [2.604, 5.173, 16.689], [7.98, 10.424, 18.921], [7.984, 6.167, 22.463], [9.736, 7.464, 22.085], [4.484, 3.356, 22.505], [4.487, 4.8, 20.98], [2.734, 0.961, 20.493], [9.562, 7.282, 16.298], [4.487, 6.166, 22.455], [2.847, 7.859, 16.702], [3.119, 0.982, 14.216], [9.556, 0.761, 15.316], [7.949, 4.943, 18.796], [1.162, 3.67, 17.215], [5.868, 7.659, 16.749], [1.408, 2.152, 12.717], [2.918, 5.516, 14.485], [6.2, 10.086, 16.847], [9.801, 3.594, 12.463], [1.276, 6.898, 12.536]]}, "run_times": ["melt and quench of 2 cells with the learned potential PET-MAD, 64 runs (154 atoms): 1,990 to 5,156 s each on 4 vCPUs (AMD EPYC, Intel Xeon).", "r²SCAN relaxation, 127 runs (154 atoms): 94 to 569 s each on 16 vCPUs (AMD EPYC, Intel Xeon).", "HSE06 single point, 4 runs (154 atoms): 332 to 412 s each on 16 vCPUs (AMD EPYC)."]}